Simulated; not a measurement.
{"material": "amorphous La₁O₁.₂₉N₀.₁₄ on monolayer MoS₂", "family": "amorphous insulators on monolayer channels", "design": {"channel": "MoS2", "host": "La", "guest": null, "share": 0.2, "nitrogen": 0.1}, "what": "one periodic stack of amorphous La₁O₁.₂₉N₀.₁₄ and monolayer MoS₂, with two interfaces", "formula": "La40Mo12H8N6O55S24", "method": "A stack is periodic, with one perfect trigonal prismatic sheet of 12 formula units between the two faces of a film of the insulator. The film was melted and quenched alone by the learned potential PET-MAD, with every mass set to 25 u, and four hydrogens on each face, which extra anions balance (two H₂O in an oxide). Restraints kept it within 21 Å, the anions apart, and each hydrogen on an anion near its face. That potential, with D3's dispersion, laid the sheet on the film and set the stack's height. Then r²SCAN+rVV10 relaxed its atoms for up to about eight steps at Γ, and r²SCAN at one other k-point lined up the sheet and the film's middle by the potentials at their atoms. The insulator's edges are medians over 6 cells of the glass alone, which PET-MAD quenched and r²SCAN relaxed. They are from PBE0 with 1/ε∞ of exact exchange, in one snapshot of PET-MAD's zero-point and 300 K vibrations. The sheet is cut from the 2H crystal, as r²SCAN+rVV10 relaxes that. Its edges are the free sheet's in HSE06, each moved as spin–orbit coupling moves r²SCAN's. The code is our DFT code, but for the crystal, the spin–orbit shifts and the glass's ε∞, which are VASP's.", "check_against_measurements": {"summary": "This method failed its check, against 20 barriers for holes by photoemission on MoS₂ and WS₂ of one or more layers. A change of insulator was 1.31 eV off (root mean square), where 0.5 was allowed and predicting no change gives 1.28. The values were 1.0 eV off, and the worst, one each of TiO₂ and ZnO, 2.5 eV. Three changes of channel on silica were 0.95 eV off, against 0.57. Six conduction edges by internal photoemission were from 0.4 eV too low to 1.4 eV too high. These figures are from before hydrogen was tethered to the anions in the melt. The channel's gap, which the barrier for electrons subtracts, is unchecked, as are the density, the permittivity and the bonds.", "properties": {}}, "caveats": ["The barriers rest on the dipoles of the film's faces, which the potential and the assumed amount of hydrogen set, and the standard errors leave that out. The potential feels no long-range field, and nothing keeps a film unpolarised. So a stack's barriers are for the film's middle, between faces whose own can differ by 2 eV. An insulator that is grown on a sheet may meet it quite differently, and its screening of the sheet's gap isn't included.", "A stack has a gap if r²SCAN gives it over 0.3 eV at its one k-point. The others are averaged in, and the mean is unsound if they are the majority.", "By our own rule, a cell is partly crystallised if its cations' strongest Bragg peak is over half a perfect crystal's. Glassy ones have 0.15 to 0.4 of it, and some lie between.", "The hybrid's gaps of these glasses can miss those of real films by about 2 eV either way. Silica's is 9.9 eV against a measured 8.9 (Afanas'ev and Stesmans, 2000).", "The quick quench leaves defects in some films, such as molecules of water, or silicon with under four anions."], "this_stack": {"electron_barrier_ev": null, "hole_barrier_ev": null, "r2scan_gap_at_one_k_point_ev": 0.059}, "mean_of_all_stacks": {"electron_barrier_ev": null, "hole_barrier_ev": null, "percent_with_a_gap": 0.0}, "partly_crystallised": false, "strongest_bragg_peak_of_the_cations": 0.422, "closest_pair_across_without_hydrogen": {"atoms": "S–N", "angstrom": 2.78}, "hydrogens_on_no_anion": 0, "oxygens_with_two_or_more_hydrogens": 0, "quench_ps": 14.7, "structure_from_learned_potential": {"lattice_angstrom": [[11.0, 0.0, 0.0], [-5.5, 9.526, 0.0], [0.0, 0.0, 25.543]], "sites_fractional": [["Mo", 0.1629, 0.676, 0.0577], ["S", 0.8284, 0.3397, 0.9985], ["S", 0.8322, 0.3433, 0.1206], ["Mo", 0.3312, 0.0073, 0.0612], ["S", 0.9945, 0.676, 0.9981], ["S", 0.9974, 0.6733, 0.1203], ["Mo", 0.1658, 0.1757, 0.0617], ["S", 0.8305, 0.8428, 0.0014], ["S", 0.8314, 0.8407, 0.1226], ["Mo", 0.3302, 0.5074, 0.0601], ["S", 0.9979, 0.1719, 0.0007], ["S", 0.999, 0.1785, 0.1219], ["Mo", 0.4963, 0.8415, 0.0614], ["S", 0.1646, 0.5073, 0.9974], ["S", 0.1593, 0.5092, 0.1168], ["Mo", 0.4981, 0.3422, 0.0616], ["S", 0.1655, 0.009, 0.0012], ["S", 0.1639, 0.0074, 0.1224], ["Mo", 0.6647, 0.6735, 0.0617], ["S", 0.332, 0.3408, 0.0004], ["S", 0.3314, 0.3429, 0.1223], ["Mo", 0.8303, 0.008, 0.0623], ["S", 0.4995, 0.6753, 0.0016], ["S", 0.4968, 0.6738, 0.1215], ["Mo", 0.6643, 0.1754, 0.061], ["S", 0.3332, 0.8442, 0.9985], ["S", 0.3262, 0.838, 0.1208], ["Mo", 0.8294, 0.5073, 0.0597], ["S", 0.4973, 0.1751, 0.0005], ["S", 0.4974, 0.1747, 0.1224], ["Mo", 0.997, 0.8406, 0.0611], ["S", 0.6617, 0.5073, 0.9998], ["S", 0.6654, 0.5078, 0.1221], ["Mo", 0.9953, 0.341, 0.0587], ["S", 0.6641, 0.0073, 0.001], ["S", 0.6636, 0.0093, 0.1228], ["N", 0.4016, 0.1219, 0.7894], ["O", 0.0618, 0.417, 0.5213], ["N", 0.4757, 0.4771, 0.3079], ["O", 0.8696, 0.299, 0.7224], ["O", 0.9085, 0.1564, 0.2747], ["La", 0.9206, 0.8671, 0.6054], ["La", 0.2505, 0.1924, 0.6215], ["N", 0.4674, 0.2392, 0.6582], ["O", 0.7863, 0.7447, 0.8779], ["O", 0.1668, 0.1436, 0.3186], ["La", 0.2376, 0.9154, 0.5206], ["O", 0.7566, 0.953, 0.6384], ["O", 0.8615, 0.7226, 0.6776], ["La", 0.9901, 0.6424, 0.8645], ["O", 0.1019, 0.0808, 0.6986], ["La", 0.1738, 0.2107, 0.4955], ["N", 0.1455, 0.9012, 0.8549], ["La", 0.6419, 0.3425, 0.4314], ["O", 0.6866, 0.6053, 0.4288], ["O", 0.4484, 0.4908, 0.7217], ["O", 0.6162, 0.1354, 0.4663], ["La", 0.6463, 0.551, 0.8024], ["O", 0.3025, 0.8619, 0.4353], ["O", 0.6639, 0.8522, 0.3255], ["O", 0.7128, 0.7807, 0.7693], ["La", 0.2883, 0.8535, 0.6458], ["O", 0.1675, 0.7128, 0.7238], ["La", 0.3051, 0.2516, 0.7501], ["O", 0.4242, 0.4455, 0.5883], ["O", 0.0441, 0.2066, 0.4195], ["La", 0.2902, 0.3618, 0.3755], ["O", 0.4338, 0.708, 0.5151], ["O", 0.6752, 0.4207, 0.5172], ["O", 0.1625, 0.9493, 0.6069], ["La", 0.2541, 0.5377, 0.7257], ["O", 0.7392, 0.4444, 0.8669], ["N", 0.3238, 0.4367, 0.4634], ["La", 0.5948, 0.4877, 0.6556], ["La", 0.7105, 0.6455, 0.3424], ["O", 0.6804, 0.4348, 0.7352], ["La", 0.324, 0.8742, 0.7887], ["La", 0.258, 0.4436, 0.8674], ["O", 0.4716, 0.0298, 0.3283], ["La", 0.1324, 0.2682, 0.2506], ["O", 0.9267, 0.0272, 0.8118], ["La", 0.5485, 0.9422, 0.4052], ["La", 0.6, 0.1905, 0.7314], ["La", 0.5089, 0.2754, 0.2997], ["O", 0.8021, 0.451, 0.6243], ["O", 0.7695, 0.1745, 0.5655], ["O", 0.3871, 0.6782, 0.3842], ["La", 0.4013, 0.6488, 0.2961], ["La", 0.2651, 0.5381, 0.5828], ["O", 0.3893, 0.6933, 0.6526], ["O", 0.7645, 0.1433, 0.3654], ["La", 0.9247, 0.5294, 0.5478], ["O", 0.7025, 0.2684, 0.2519], ["La", 0.9166, 0.2002, 0.6356], ["O", 0.1497, 0.3788, 0.6503], ["La", 0.2307, 0.9846, 0.3778], ["O", 0.1675, 0.3451, 0.7844], ["La", 0.5718, 0.2156, 0.5721], ["La", 0.9023, 0.3623, 0.337], ["O", 0.9044, 0.6563, 0.787], ["La", 0.5857, 0.8295, 0.7052], ["La", 0.8745, 0.8249, 0.4637], ["O", 0.0228, 0.1131, 0.5709], ["La", 0.9198, 0.0419, 0.3547], ["La", 0.5403, 0.5496, 0.5082], ["O", 0.1422, 0.4171, 0.3203], ["O", 0.1941, 0.2102, 0.8906], ["O", 0.4849, 0.8313, 0.2303], ["O", 0.7143, 0.4264, 0.3408], ["O", 0.4675, 0.9549, 0.7071], ["O", 0.1311, 0.9979, 0.4553], ["O", 0.162, 0.6827, 0.5781], ["La", 0.0049, 0.9931, 0.8918], ["N", 0.2567, 0.5111, 0.2209], ["La", 0.8653, 0.2157, 0.4737], ["O", 0.8338, 0.0996, 0.8911], ["La", 0.3729, 0.1686, 0.8746], ["O", 0.4213, 0.7289, 0.7775], ["O", 0.8887, 0.4097, 0.4252], ["La", 0.9166, 0.2386, 0.8061], ["O", 0.9798, 0.7573, 0.5252], ["La", 0.2495, 0.6067, 0.4545], ["La", 0.654, 0.03, 0.2731], ["La", 0.6276, 0.9152, 0.5501], ["O", 0.4431, 0.693, 0.8836], ["O", 0.7268, 0.765, 0.5451], ["O", 0.0675, 0.4856, 0.8459], ["O", 0.4102, 0.2257, 0.3858], ["O", 0.3435, 0.1631, 0.5359], ["O", 0.45, 0.9678, 0.5743], ["La", 0.9151, 0.5453, 0.7074], ["La", 0.6568, 0.8801, 0.8404], ["O", 0.659, 0.0528, 0.7945], ["O", 0.9389, 0.8405, 0.3698], ["La", 0.959, 0.8837, 0.7538], ["O", 0.4243, 0.383, 0.8346], ["O", 0.7537, 0.9599, 0.4589], ["H", 0.7347, 0.3018, 0.2168], ["H", 0.3217, 0.5339, 0.1896], ["H", 0.1927, 0.5498, 0.2111], ["H", 0.4337, 0.8166, 0.1982], ["H", 0.7134, 0.4187, 0.9029], ["H", 0.4561, 0.7036, 0.9211], ["H", 0.749, 0.7009, 0.9114], ["H", 0.8054, 0.1319, 0.9209]]}, "structure_after_r2scan": {"lattice_angstrom": [[11.0, 0.0, 0.0], [-5.5, 9.526, 0.0], [0.0, 0.0, 25.543]], "sites_fractional": [["Mo", 0.1921, 0.7356, 0.0554], ["S", 0.8581, 0.3992, 0.9973], ["S", 0.8612, 0.4019, 0.1199], ["Mo", 0.3593, 0.0669, 0.0589], ["S", 0.0228, 0.7338, 0.9958], ["S", 0.0273, 0.7339, 0.1184], ["Mo", 0.1927, 0.2343, 0.0584], ["S", 0.8585, 0.9016, 0.9985], ["S", 0.8597, 0.9002, 0.1203], ["Mo", 0.359, 0.5672, 0.0572], ["S", 0.0256, 0.2328, 0.9973], ["S", 0.0275, 0.2363, 0.1199], ["Mo", 0.5261, 0.9005, 0.0587], ["S", 0.191, 0.5656, 0.9953], ["S", 0.1917, 0.5711, 0.1157], ["Mo", 0.525, 0.4003, 0.0585], ["S", 0.1934, 0.0672, 0.9979], ["S", 0.1921, 0.0673, 0.1198], ["Mo", 0.693, 0.7333, 0.059], ["S", 0.3588, 0.3993, 0.9966], ["S", 0.359, 0.4015, 0.1189], ["Mo", 0.8596, 0.0678, 0.0594], ["S", 0.5293, 0.7356, 0.9978], ["S", 0.5246, 0.7318, 0.119], ["Mo", 0.6939, 0.2339, 0.0599], ["S", 0.3623, 0.9037, 0.9963], ["S", 0.3567, 0.8981, 0.1185], ["Mo", 0.8592, 0.5667, 0.0583], ["S", 0.5283, 0.2337, 0.9991], ["S", 0.525, 0.2341, 0.12], ["Mo", 0.0255, 0.9003, 0.0585], ["S", 0.6916, 0.5663, 0.9979], ["S", 0.6927, 0.5661, 0.1197], ["Mo", 0.0254, 0.4004, 0.0577], ["S", 0.6931, 0.0682, 0.9988], ["S", 0.6917, 0.0657, 0.1207], ["N", 0.4235, 0.1322, 0.8039], ["O", 0.0295, 0.3596, 0.5368], ["N", 0.4626, 0.4586, 0.3066], ["O", 0.8553, 0.268, 0.723], ["O", 0.899, 0.1549, 0.2797], ["La", 0.9089, 0.8462, 0.6049], ["La", 0.2458, 0.1678, 0.6263], ["N", 0.4729, 0.2114, 0.654], ["O", 0.7837, 0.7287, 0.8783], ["O", 0.1549, 0.1295, 0.3197], ["La", 0.2212, 0.8953, 0.5212], ["O", 0.7601, 0.9439, 0.6428], ["O", 0.8532, 0.6843, 0.6733], ["La", 0.9625, 0.596, 0.8652], ["O", 0.1377, 0.0388, 0.7076], ["La", 0.152, 0.1886, 0.4985], ["N", 0.1101, 0.8408, 0.8431], ["La", 0.6316, 0.327, 0.4304], ["O", 0.6627, 0.5739, 0.4257], ["O", 0.4397, 0.4474, 0.7236], ["O", 0.5956, 0.1136, 0.4663], ["La", 0.6382, 0.5276, 0.7929], ["O", 0.2788, 0.8352, 0.435], ["O", 0.646, 0.8291, 0.3237], ["O", 0.7186, 0.7633, 0.7709], ["La", 0.2742, 0.8332, 0.6493], ["O", 0.1622, 0.6849, 0.7282], ["La", 0.2742, 0.2132, 0.7636], ["O", 0.4137, 0.4235, 0.5906], ["O", 0.0275, 0.2273, 0.4102], ["La", 0.283, 0.3477, 0.3785], ["O", 0.4163, 0.6865, 0.5133], ["O", 0.6633, 0.4061, 0.5187], ["O", 0.1498, 0.9251, 0.6076], ["La", 0.2738, 0.529, 0.723], ["O", 0.6976, 0.4177, 0.8778], ["N", 0.3047, 0.4142, 0.468], ["La", 0.5868, 0.464, 0.6539], ["La", 0.7022, 0.6252, 0.3396], ["O", 0.6783, 0.4085, 0.7277], ["La", 0.3191, 0.8507, 0.7964], ["La", 0.2482, 0.4412, 0.8694], ["O", 0.4462, 0.9954, 0.3316], ["La", 0.1226, 0.2584, 0.2547], ["O", 0.9892, 0.0338, 0.8044], ["La", 0.5277, 0.9183, 0.407], ["La", 0.5907, 0.1691, 0.7318], ["La", 0.4937, 0.257, 0.2999], ["O", 0.8177, 0.3913, 0.6198], ["O", 0.7339, 0.1162, 0.5612], ["O", 0.3698, 0.6485, 0.3851], ["La", 0.3913, 0.6321, 0.2962], ["La", 0.2508, 0.5131, 0.5833], ["O", 0.4144, 0.6989, 0.648], ["O", 0.7391, 0.1244, 0.367], ["La", 0.9173, 0.5051, 0.543], ["O", 0.6383, 0.2178, 0.2375], ["La", 0.9068, 0.2038, 0.6264], ["O", 0.1448, 0.3639, 0.6543], ["La", 0.2159, 0.9657, 0.3771], ["O", 0.1702, 0.3493, 0.787], ["La", 0.5594, 0.1884, 0.5668], ["La", 0.9128, 0.3446, 0.3502], ["O", 0.8862, 0.6023, 0.7868], ["La", 0.6026, 0.8429, 0.7119], ["La", 0.8579, 0.7922, 0.4621], ["O", 0.0264, 0.0976, 0.5783], ["La", 0.903, 0.0197, 0.3593], ["La", 0.5253, 0.5271, 0.509], ["O", 0.1467, 0.4188, 0.3173], ["O", 0.2117, 0.2062, 0.8875], ["O", 0.4723, 0.8185, 0.2291], ["O", 0.7083, 0.4037, 0.3388], ["O", 0.4427, 0.9322, 0.7159], ["O", 0.106, 0.9853, 0.4519], ["O", 0.1481, 0.6548, 0.5795], ["La", 0.0269, 0.9794, 0.885], ["N", 0.2453, 0.4942, 0.2129], ["La", 0.8392, 0.1792, 0.4759], ["O", 0.8301, 0.0478, 0.887], ["La", 0.4364, 0.2305, 0.8822], ["O", 0.4259, 0.7056, 0.7826], ["O", 0.8828, 0.3999, 0.4377], ["La", 0.9162, 0.2054, 0.8023], ["O", 0.9693, 0.739, 0.526], ["La", 0.2334, 0.5869, 0.4543], ["La", 0.6398, 0.0181, 0.278], ["La", 0.5898, 0.8686, 0.5668], ["O", 0.3942, 0.7167, 0.8845], ["O", 0.7117, 0.7441, 0.5449], ["O", 0.0265, 0.4255, 0.8583], ["O", 0.3992, 0.2102, 0.3862], ["O", 0.322, 0.1435, 0.5361], ["O", 0.4233, 0.9419, 0.5755], ["La", 0.9147, 0.5083, 0.7028], ["La", 0.6358, 0.834, 0.8438], ["O", 0.6709, 0.0082, 0.7874], ["O", 0.9248, 0.8147, 0.3671], ["La", 0.9669, 0.8406, 0.7542], ["O", 0.4427, 0.4223, 0.8462], ["O", 0.7695, 0.9476, 0.4455], ["H", 0.7077, 0.2845, 0.214], ["H", 0.33, 0.558, 0.1905], ["H", 0.1879, 0.5436, 0.2147], ["H", 0.4126, 0.8191, 0.2016], ["H", 0.6952, 0.4605, 0.9107], ["H", 0.4039, 0.7334, 0.9217], ["H", 0.7383, 0.6829, 0.9107], ["H", 0.8161, 0.0952, 0.916]]}, "definitions": "The barrier for holes is the channel's valence edge less the insulator's, and that for electrons is the insulator's conduction edge less the channel's. By our own rule, the glass's valence edge passes over one filled level for every 20 anions, which in oxides usually puts it 0.2 to 0.7 eV under the highest, and with nitrogen can put it further. Its conduction edge passes over up to as many empty levels that are spread over fewer than ten atoms.", "notes_on_the_results": {"why_null": "Most of this design's stacks have no gap, so charge can cross their interfaces and pin the line-up. The mean barriers are left null, as are those of each stack with no gap."}, "run_times": ["r²SCAN and HSE06 on the channel in our DFT code, 2 runs (3 to 12 atoms): 8 to 30 s each on 16 vCPUs (AMD EPYC, Intel Xeon).", "melt, quench and vibrations of the glass with PET-MAD, 6 runs (90 atoms): 1,530 to 3,086 s each on 4 vCPUs (AMD EPYC).", "r²SCAN relaxation of the glass in our DFT code, 6 runs (90 atoms): 169 to 448 s each on 16 vCPUs (AMD EPYC, Intel Xeon).", "levels of the glass in our DFT code, once with HSE06 and twice with dielectric-dependent PBE0, 6 runs (90 atoms): 265 to 980 s each on 16 vCPUs (AMD EPYC, Intel Xeon).", "melt and quench of the film with PET-MAD, 16 runs (109 atoms): 1,573 to 3,059 s each on 4 vCPUs (AMD EPYC).", "relaxation of the sheet on the film with PET-MAD and D3, 16 runs (145 atoms): 234 to 602 s each on 4 vCPUs (AMD EPYC).", "r²SCAN+rVV10 relaxation of the stack in our DFT code, 16 runs (145 atoms): 86 to 331 s each on 16 vCPUs (AMD EPYC, Intel Xeon)."]}